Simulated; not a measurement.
{"formula": "Pb2Fe(CN)6", "space_group": "P-3", "property": "dielectric response", "method": {"name": "r²SCAN perturbation theory for the field, and r²SCAN+rVV10 finite displacements for the vibrations, at 0 K", "program": "dft", "known_error": "In our tests of r²SCAN on salts of Pb or Bi, without spin–orbit coupling, the static permittivity was typically 17% from the measured one and up to 68% (12 crystals), and no electronic permittivity under 10 was compared with a measurement."}, "notes": ["The indices and the reflectance, at normal incidence, hold well below the gap and above the vibrations, and the polarisability is by Clausius and Mossotti's relation. A single permittivity is a mean over directions, and the single index and the reflectance follow from the mean electronic permittivity. The principal indices are listed lowest first, and the birefringence is their spread.", "Tensors have x along a and y in the plane of a and b, and a Born tensor is that of the atom at its site's listed position, with a row for each direction of the field.", "The listed frequencies are harmonic, at Γ and transverse, with each degenerate set given once. Stability away from Γ wasn't calculated.", "The remaining notes are on the crystal's structure and ground state.", "The gap in r²SCAN+rVV10 is typically 20 to 30% too narrow, by our tests.", "With spin–orbit coupling a gap in r²SCAN+rVV10 is usually too narrow, so it needn't be nearer the real one than the gap without."], "structure": {"cell": {"a": 7.121, "c": 5.27}, "sites": [["Pb", "2d", "1/3", "2/3", 0.3899], ["Fe", "1a", 0, 0, 0], ["C", "6g", 0.06, 0.2423, 0.8037], ["N", "6g", 0.0912, 0.3983, 0.6937]], "relaxed_in": "r²SCAN+rVV10", "starting_structure": "a calculated one from the Materials Project"}, "values": {"static_permittivity": 11.4, "electronic_permittivity": 4.0, "ionic_permittivity": 7.45, "refractive_index": 2.0, "principal_refractive_indices": [1.93, 2.032, 2.032], "birefringence": 0.103, "reflectance_below_the_gap": 0.111, "electronic_polarisability_Å3_per_formula_unit": 27.6, "static_permittivity_tensor": [[13.5, 0, 0], [0, 13.5, 0], [0, 0, 7.44]], "electronic_permittivity_tensor": [[4.13, 0, 0], [0, 4.13, 0], [0, 0, 3.72]], "born_charges_e": [{"site": "Pb", "mean": 3.49, "tensor": [[3.72, -0.02, 0], [0.02, 3.72, 0], [0, 0, 3.02]]}, {"site": "Fe", "mean": -3.12, "tensor": [[-3.06, 0.03, 0], [-0.03, -3.06, 0], [0, 0, -3.23]]}, {"site": "C", "mean": 1.18, "tensor": [[0.46, -0.71, 0.42], [-0.58, 1.94, -0.88], [0.37, -1.13, 1.12]]}, {"site": "N", "mean": -1.82, "tensor": [[-1.42, 0.33, -0.13], [0.2, -2.45, 1.4], [-0.4, 1.28, -1.59]]}], "infrared_active_frequencies_cm-1": [94, 104, 160, 183, 206, 270, 472, 478, 499, 518, 623, 634, 2072, 2073], "permittivity_that_each_adds": [5.28, 0.89, 0.02, 0.21, 0.71, 0.01, 0.03, 0.03, 0.0, 0.0, 0.05, 0.08, 0.1, 0.05], "other_optical_frequencies_cm-1": [67, 73, 114, 154, 216, 231, 362, 378, 475, 479, 535, 544, 2088, 2166], "highest_polar_longitudinal_frequency_cm-1": 2112}, "ground_state": {"method": "r²SCAN+rVV10", "program": "dft", "energy_above_hull_meV_per_atom": 207, "magnetic_order": "none"}, "notes_on_the_results": {"notes": ["Of the 7.45 that the ions add to the mean permittivity, 5.28 comes from the vibration at 94 cm⁻¹ (kinetic energy 32% N, 31% Pb, 19% C and 18% Fe), 0.89 from that at 104 cm⁻¹ (35% Fe, 22% Pb, 22% C and 20% N) and 0.71 from that at 206 cm⁻¹ (77% N, 11% C and 10% Fe). The polar vibrations' mean frequency, weighted by what each adds and taken over inverse squares, is 103 cm⁻¹.", "The lowest optical vibration's kinetic energy is 89% Pb, and the highest one's 56% C and 44% N.", "The structure's symmetry forbids piezoelectricity."]}, "run_times": {"this_property": ["r²SCAN+rVV10 finite-difference Γ-point phonons with their ground state (15 atoms, 48 k-points): 52 s on 16 vCPUs (Intel Xeon).", "r²SCAN DFPT permittivity and Born charges with their ground state (15 atoms, 48 k-points, further k-points of its own for the field's response): 6 s on 16 vCPUs (AMD EPYC).", "Together these used 15 vCPU-minutes."]}}